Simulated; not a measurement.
{"formula": "Na3BiSiO4(CO3)", "space_group": "P2_1/m", "property": "effective masses", "method": {"name": "r²SCAN without spin–orbit coupling or phonons, as the bare bands' conductivity masses, averaged over each edge's carriers at 300 K", "program": "The DFT code and BoltzTraP2 26.3.1", "known_error": "Without spin–orbit coupling, masses in compounds of Tl, Pb, Bi, Po or At can be far off, and in our tests on two lead chalcogenides were about four times the measured ones or more."}, "notes": ["A carrier's mass is the harmonic mean over directions.", "The distance to the next band is the least at one k-point, among the states within 0.1 eV of the edge.", "Spin–orbit coupling on its heavy atoms can change the masses markedly.", "Values are capped at 50 mₑ. A heavier mass is only rough, and the interpolation's noise can make it far too light.", "Coordinates of k are in the reciprocal axes of the conventional cell.", "The remaining notes are on the crystal's structure and ground state.", "With spin–orbit coupling a gap in r²SCAN is usually too narrow, so it needn't be nearer the real one than the gap without."], "values": {"electron_mass_mₑ": 1.2, "electron_masses_by_direction_mₑ": {"along a": 0.53, "along b": 2.0, "along c": "over 50"}, "electron_density_of_states_mass_mₑ": 2.3, "effective_density_of_conduction_states_at_300_K_per_cm3": 8.6e+19, "conduction_bottom_at": "zone-boundary point k = (0.5, 0, 0)", "distance_to_the_next_conduction_band_eV": 0.12, "hole_mass_mₑ": 0.96, "hole_masses_by_direction_mₑ": {"along b": 0.35, "at 5° from a": 6.0, "at 5° from the normal to the ab plane": 13}, "hole_density_of_states_mass_mₑ": 3.8, "effective_density_of_valence_states_at_300_K_per_cm3": 1.9e+20, "valence_top_at": "near k = (0.5, 0.47, −0.44)", "distance_to_the_next_valence_band_eV": 0.0}, "structure": {"cell": {"a": 5.114, "b": 7.078, "c": 9.404, "beta": 91.65}, "sites": [["Na", "2e", 0.2231, 0.25, 0.4133], ["Na", "4f", 0.2452, 0.507, 0.7481], ["Bi", "2e", 0.764, 0.25, 0.8703], ["Si", "2e", 0.2899, 0.25, 0.1001], ["C", "2e", 0.7308, 0.25, 0.5537], ["O", "2e", 0.1825, 0.25, 0.9314], ["O", "2e", 0.5115, 0.25, 0.618], ["O", "2e", 0.6099, 0.25, 0.0956], ["O", "2e", 0.7334, 0.25, 0.4174], ["O", "2e", 0.9505, 0.25, 0.6261], ["O", "4f", 0.1924, 0.0665, 0.1882]], "relaxed_in": "r²SCAN", "starting_structure": "a calculated one from the Materials Project"}, "ground_state": {"method": "r²SCAN", "program": "dft", "energy_above_hull_meV_per_atom": 13, "magnetic_order": "none"}, "notes_on_the_results": {"notes": ["Electrons, whose edge lies at the zone-boundary point k = (0.5, 0, 0): 0.53 mₑ along a, 2.04 along b and 72 along c, with a harmonic mean of 1.25. Their density-of-states mass, with all bands and valleys, is 2.27 mₑ. At the edge's own wavevector, the next band lies 0.24 eV higher. Among the states within 0.1 eV of the edge, that vertical distance falls to about 0.12 eV.", "The remaining notes are on the crystal's structure and ground state.", "Without spin–orbit coupling, a wide gap in r²SCAN of an oxide of Bi is typically within about 10% of the measured edge of absorption."]}, "run_times": {"this_property": ["r²SCAN single point with band energies, 6 runs (26 atoms, 36 k-points): from 9 s (bands at 52 k-points) to 55 s (bands at 320 k-points) on 16 vCPUs (Intel Xeon), summing to 2.8 min.", "r²SCAN single point with band energies (26 atoms, 36 k-points, bands at 1 k-point): 9 s on 4 vCPUs (Intel Xeon).", "BoltzTraP2, band interpolation and Boltzmann transport (26 atoms, 4 bands, 778 irreducible k-points): 18 s on 4 vCPUs (Intel Xeon).", "Together these used 47 vCPU-minutes."]}}